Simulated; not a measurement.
{"formula": "AuBiAs", "space_group": "P3m1", "property": "optical response and colour of a metal", "method": {"name": "r²SCAN", "program": "dft", "known_error": "In our tests on 21 metals, its reflectance near 633 nm missed the measured one by 4 percentage points in the median, but by 19 to 28 in copper, TiN and AuAl₂, and in an earlier test by 38 in VN."}, "notes": ["The spectrum is that of independent particles, without local fields or spin–orbit coupling. The free electrons' damping isn't calculated, but taken as 0.1 eV. The transitions between bands are smeared by 0.1 eV, and their lifetimes, which would smooth peaks and dips, are left out.", "A reflectance is a flat surface's at normal incidence, and the colour is that of its mirror reflection in daylight. They and ε are means over polarisations. The film is free-standing and has that mean ε, and the sunlight is AM1.5G. The sphere is far smaller than the wavelength, and a value for a range is a mean over photon energy.", "r²SCAN puts the filled d bands of Au too high, so any transitions from them begin too low, in a true metal by some tenths of an eV.", "The lowest plasmon is taken as the first energy at which ε₁ rises through zero with an ε₂ under 2, or under 5 if that zero is sharp. The strongest peak of energy loss can lie far higher. Over 8 eV ε₁ often grazes zero, so the plasmon can be many eV wide, and another zero could have counted. Its energy hasn't been tested against measurement."], "values": {"unscreened_plasma_energy_of_free_electrons_eV": 7.63, "least_unscreened_plasma_energy_over_polarisations_eV": 6.91, "polarisation_of_plasmon_and_onset": "across c", "lowest_plasmon_eV": 11.58, "interband_onset_eV": null, "reflectance_percent": {"450 nm": 84, "550 nm": 86, "633 nm": 86, "650 nm": 86}, "permittivity_at_633_nm": {"ε1": -39, "ε2": 23}, "interband_ε2": {"0.5 eV": 63, "0.75 eV": 71, "1 eV": 97, "1.25 eV": 81, "1.5 eV": 50, "2 eV": 20, "3 eV": 5.9, "5 eV": 3.0}, "plasmonic_quality_−ε1/ε2_at_633_nm": 1.7, "colour_CIELAB": {"L*": 94, "a*": 0, "b*": 1, "C*": 1}, "sunlight_absorbed_by_an_opaque_piece_percent": 16, "daylight_through_a_10_nm_film_percent": 14, "width_of_hyperbolic_range_eV": 0.0, "absorption_of_a_small_sphere_in_water_um2_per_um3": {"400 to 700 nm": 5.8, "700 to 1350 nm": 1.5}, "mean_interband_ε2_from_800_to_2500_nm": 75}, "structure": {"cell": {"a": 4.092, "c": 4.873}, "sites": [["Au", "1a", 0, 0, 0], ["Bi", "1b", "1/3", "2/3", 0.3413], ["As", "1c", "2/3", "1/3", 0.7572]], "relaxed_in": "r²SCAN", "starting_structure": "a calculated one from the Alexandria database"}, "ground_state": {"method": "r²SCAN", "program": "dft", "energy_above_hull_meV_per_atom": 84, "magnetic_order": "none"}, "notes_on_the_results": {"notes": ["The free electrons' plasma energy is 7.63 eV (8.0 across c and 6.9 along c). The plasmon is given for light polarised across c, where the crystal conducts best. With the transitions between bands, the lowest plasmon lies at 11.58 eV, where that polarisation's ε₁ rises through zero and ε₂, with the free electrons' part, is 1.6.", "Up to 8 eV, the mean ε₂ of the transitions between bands has local peaks of 100 at 1.0 eV and 4.0 at 7.0 eV. For light polarised across c, the ε₂ of the transitions between bands is already over 1 at 0.3 eV, the lowest energy that is looked at, so no onset is given. A clear window, in which it stays under 1 just above the plasmon, is looked for only where the plasmon lies under 5 eV.", "Between 0.5 and 5 eV, a small sphere of it in water absorbs with its most prominent peak at 4.61 eV, where its cross-section for each volume is 185 μm² per μm³ and ε is −3.6 + 2.3i for the polarisation that absorbs most. The sphere's plasmon needs ε₁ near −3.5 and a small ε₂."]}, "run_times": {"this_property": ["r²SCAN single point with independent-particle optics (3 atoms, 972 k-points, 46 bands, k·p interpolation between the k-points): 27 s on 4 vCPUs (Intel Xeon)."]}}